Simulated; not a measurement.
{"formula": "MgCl2·4H2O", "space_group": "Pbcn", "property": "effective masses", "method": {"name": "r²SCAN+rVV10 without spin–orbit coupling or phonons, as the bare bands' conductivity masses, averaged over each edge's carriers at 300 K", "program": "The DFT code and BoltzTraP2 26.3.1"}, "notes": ["A carrier's mass is the harmonic mean over directions.", "The distance to the next band is the least at one k-point, among the states within 0.1 eV of the edge.", "The remaining notes are on the crystal's structure and ground state.", "In a crystal of molecules, the gap in r²SCAN+rVV10 was typically 35 to 45% narrower than by G₀W₀ in our tests."], "caution": "Some of these results are doubtful; see the notes after them.", "values": {"electron_mass_mₑ": 0.45, "electron_masses_by_direction_mₑ": {"along b": 0.42, "along c": 0.44, "along a": 0.48}, "electron_density_of_states_mass_mₑ": 0.44, "effective_density_of_conduction_states_at_300_K_per_cm3": 7.3e+18, "conduction_bottom_at": "Γ", "distance_to_the_next_conduction_band_eV": 1.37, "hole_mass_mₑ": 5.7, "hole_masses_by_direction_mₑ": {"along a": 2.4, "along c": 14, "along b": 40}, "hole_density_of_states_mass_mₑ": 10, "effective_density_of_valence_states_at_300_K_per_cm3": 8.1e+20, "valence_top_at": "Γ", "distance_to_the_next_valence_band_eV": 0.0}, "structure": {"cell": {"a": 6.894, "b": 8.306, "c": 10.995}, "sites": [["Mg", "4c", 0, 0.1241, 0.25], ["O", "4c", 0, 0.3708, 0.25], ["O", "4c", 0, 0.8774, 0.25], ["O", "8d", 0.2136, 0.1244, 0.1217], ["H", "8d", 0.0712, 0.1938, 0.8046], ["H", "8d", 0.07, 0.4419, 0.3053], ["H", "8d", 0.2257, 0.2166, 0.0673], ["H", "8d", 0.2291, 0.0321, 0.0678], ["Cl", "8d", 0.235, 0.3762, 0.9104]], "relaxed_in": "r²SCAN+rVV10", "starting_structure": "a measured one from the Crystallography Open Database"}, "ground_state": {"method": "r²SCAN+rVV10", "program": "dft", "energy_above_hull_meV_per_atom": 0, "magnetic_order": "none"}, "notes_on_the_results": {"notes": ["The remaining notes are on the crystal's structure and ground state.", "Its volume ends 7% smaller than in the measured structure from which it began. The calculation leaves out thermal and zero-point expansion."], "on_the_method": {"known_error": "We have no test on crystals of molecules or on bands as narrow as its holes', whose masses depend strongly on the functional, and whose real carriers often hop as small polarons."}}, "run_times": {"this_property": ["r²SCAN+rVV10 single point with band energies, 7 runs (60 atoms, 24 k-points): from 8 s (bands at 1 k-point) to 50 s (bands at 320 k-points) on 16 vCPUs (AMD EPYC), summing to 3.2 min.", "BoltzTraP2, band interpolation and Boltzmann transport (60 atoms, 19 bands, 285 irreducible k-points): 9 s on 4 vCPUs (AMD EPYC).", "Together these used 52 vCPU-minutes."]}}